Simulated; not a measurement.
{"formula": "Ba2SrSbN", "space_group": "P4/mmm", "property": "band gap", "method": {"name": "HSE06, without phonons or spin–orbit coupling, but for the values that name the coupling", "program": "dft", "known_error": "In our tests on 27 semiconductors to which it gave under 1 eV, HSE06 missed the measured gap by 0.2 eV on average."}, "notes": ["The change that spin–orbit coupling makes to the gap is from HSE06 made self-consistent with it."], "caution": "Some of these results are doubtful; see the notes after them.", "values": {"band_gap_eV": 0.27, "gap_type": "direct", "valence_top_at": "Γ", "conduction_bottom_at": "Γ", "least_direct_gap_eV": 0.27, "band_gap_with_spin_orbit_eV": 0.26, "least_direct_gap_with_spin_orbit_eV": 0.26}, "structure": {"cell": {"a": 5.467, "c": 5.22}, "sites": [["Ba", "2e", 0, 0.5, 0.5], ["Sr", "1a", 0, 0, 0], ["Sb", "1c", 0.5, 0.5, 0], ["N", "1b", 0, 0, 0.5]], "relaxed_in": "r²SCAN+rVV10", "starting_structure": "a calculated one from the Alexandria database"}, "ground_state": {"method": "r²SCAN+rVV10", "program": "dft", "energy_above_hull_meV_per_atom": 64, "band_gap_eV": 0.0, "band_gap_with_spin_orbit_eV": 0.0, "magnetic_order": "none"}, "notes_on_the_results": {"notes": ["In so narrow a gap the coupling may have inverted the bands, which this calculation doesn't check.", "The remaining notes are on the crystal's structure and ground state.", "The ground state's bands, in r²SCAN+rVV10, touch or overlap only slightly, and that functional can close a real gap."]}, "run_times": {"this_property": ["HSE06 single point with band energies, 3 runs (5 atoms, 5×5×5 k-mesh): from 11 s (bands at 4 k-points) to 12 s (bands at 5 k-points) on 16 vCPUs (AMD EPYC), summing to 34 s.", "HSE06+SOC single point with band energies, 3 runs (5 atoms, 5×5×5 k-mesh): from 64 s to 80 s (both of those: bands at 5 k-points) on 16 vCPUs (AMD EPYC), summing to 3.5 min.", "Together these used 66 vCPU-minutes."]}}